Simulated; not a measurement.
{"formula": "Li2ZnSi", "space_group": "P6_3/mmc", "property": "optical response and colour of a metal", "method": {"name": "r²SCAN", "program": "dft", "known_error": "In our tests on 21 metals, its reflectance near 633 nm missed the measured one by 4 percentage points in the median, but by 19 to 28 in copper, TiN and AuAl₂, and in an earlier test by 38 in VN."}, "notes": ["The spectrum is that of independent particles, without local fields or spin–orbit coupling. The free electrons' damping isn't calculated, but taken as 0.1 eV. The transitions between bands are smeared by 0.1 eV, and their lifetimes, which would smooth peaks and dips, are left out.", "A reflectance is a flat surface's at normal incidence, and the colour is that of its mirror reflection in daylight. They and ε are means over polarisations. The film is free-standing and has that mean ε, and the sunlight is AM1.5G. The sphere is far smaller than the wavelength, and a value for a range is a mean over photon energy.", "The lowest plasmon is taken as the first energy at which ε₁ rises through zero with an ε₂ under 2, or under 5 if that zero is sharp. The strongest peak of energy loss can lie far higher.", "The remaining notes are on the crystal's structure and ground state.", "A measured crystal that otherwise matches it is reported with a distortion to a lower symmetry, which the calculated one lacks."], "caution": "The crystal's structure or ground state is in some doubt; see the notes after the results.", "structure": {"cell": {"a": 4.186, "c": 8.23}, "sites": [["Li", "4f", "1/3", "2/3", 0.5841], ["Zn", "2b", 0, 0, 0.25], ["Si", "2c", "1/3", "2/3", 0.25]], "relaxed_in": "r²SCAN", "starting_structure": "a measured one from the Crystallography Open Database"}, "values": {"unscreened_plasma_energy_of_free_electrons_eV": 2.95, "least_unscreened_plasma_energy_over_polarisations_eV": 1.72, "polarisation_of_plasmon_and_onset": "across c", "lowest_plasmon_eV": 0.89, "interband_onset_eV": null, "width_of_clear_window_above_plasmon_eV": 0.25, "reflectance_percent": {"450 nm": 48, "550 nm": 41, "633 nm": 36, "650 nm": 36}, "permittivity_at_633_nm": {"ε1": 15, "ε2": 4.8}, "interband_ε2": {"0.5 eV": 1.8, "0.75 eV": 0.54, "1 eV": 0.24, "1.25 eV": 1.5, "1.5 eV": 3.3, "2 eV": 4.8, "3 eV": 24, "5 eV": 7.8}, "colour_CIELAB": {"L*": 70, "a*": -3, "b*": -8, "C*": 9}, "sunlight_absorbed_by_an_opaque_piece_percent": 62, "daylight_through_a_10_nm_film_percent": 35, "width_of_hyperbolic_range_eV": 0.22, "absorption_of_a_small_sphere_in_water_um2_per_um3": {"400 to 700 nm": 5.0, "700 to 1350 nm": 1.8}, "mean_interband_ε2_from_800_to_2500_nm": 1.3}, "ground_state": {"method": "r²SCAN", "program": "dft", "energy_above_hull_meV_per_atom": 0, "magnetic_order": "none"}, "notes_on_the_results": {"notes": ["The free electrons' plasma energy is 2.95 eV (3.4 across c and 1.7 along c). The plasmon is given for light polarised across c, where the crystal conducts best. With the transitions between bands, the lowest plasmon lies at 0.89 eV, where that polarisation's ε₁ rises through zero and ε₂, with the free electrons' part, is 2.1. With such a loss a zero counts only if its width is under a fifth of its energy, and this one's width is 0.10 eV, which depends on the assumed damping. By axis, the lowest plasmons are: 0.89 eV across c and 0.56 eV along c.", "Up to 8 eV, the mean ε₂ of the transitions between bands has a local peak of 27 at 3.2 eV. For light polarised across c, the ε₂ of the transitions between bands is already over 1 at 0.3 eV, the lowest energy that is looked at, so no onset is given. But it falls under 1 higher up. Counting only energies below 5 eV, it stays there longest from 0.70 eV, and that stretch ends at 1.14 eV. It stays under 1 from the plasmon up to 1.14 eV, which is a clear window of 0.25 eV.", "At 633 nm, depending on the polarisation, it reflects 39% across c and 32% along c, a contrast of 7 points.", "Between 0.5 and 5 eV, a small sphere of it in water absorbs with its most prominent peak at 0.82 eV, where its cross-section for each volume is 22 μm² per μm³ and ε is −3.2 + 2.7i for the polarisation that absorbs most. By 5 eV that cross-section has risen further, to 50. The sphere's plasmon needs ε₁ near −3.5 and a small ε₂.", "From 0.61 eV to 0.83 eV the crystal is hyperbolic: ε₁ is negative for one polarisation and positive for another, and in both larger in size than ε₂. The loss matters least at 0.67 eV, where ε is −13 + 4.9i across c and 2.9 + 0.99i along c. Its lower end is set by the positive ε₁, and just beyond it ε is 1.3 + 1.4i along c. Its upper end is set by the negative ε₁, and just beyond it ε is −2.2 + 2.5i across c.", "The remaining notes are on the crystal's structure and ground state.", "The crystal's relaxation began in space group P-3m1 with 16 atoms in the primitive cell, and ended within 0.03 Å of the higher symmetry of space group P6_3/mmc.", "Learned potentials relaxed some other structures of this formula and put them higher, and DFT didn't calculate them, so one may still be lower."]}, "run_times": {"this_property": ["r²SCAN single point with independent-particle optics (8 atoms, 726 k-points, 39 empty bands): 3.1 min on 4 vCPUs (AMD EPYC)."]}}